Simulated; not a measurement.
{"formula": "YSc3Se2", "space_group": "C2/m", "property": "band gap", "method": {"name": "HSE06, without phonons or spin–orbit coupling", "program": "dft", "known_error": "In our tests HSE06 left no gap in two magnets that are measured to have one of about 1 eV or more."}, "notes": ["The calculation keeps the crystal's symmetry, so it could miss a gap that needs orbitals or charges to order, or atoms to pair."], "caution": "The crystal's structure or ground state is in some doubt; see the notes after the results.", "structure": {"cell": {"a": 15.007, "b": 3.809, "c": 10.115, "beta": 109.3}, "sites": [["Y", "4i", 0.1215, 0, 0.0428], ["Sc", "4i", 0.0589, 0, 0.4028], ["Sc", "4i", 0.2836, 0, 0.6202], ["Sc", "4i", 0.3725, 0, 0.3293], ["Se", "4i", 0.2301, 0, 0.8497], ["Se", "4i", 0.4843, 0, 0.8215]], "relaxed_in": "r²SCAN", "starting_structure": "a calculated one from the Alexandria database"}, "values": {"band_gap_eV": 0.0, "sizes_of_the_largest_moments_within_atomic_spheres_μB": {"Sc": 0.16, "Y": 0.11}}, "ground_state": {"method": "r²SCAN", "program": "dft", "energy_above_hull_meV_per_atom": 83, "band_gap_eV": 0.0, "magnetic_order": "antiferromagnetic", "kind_of_order_is_decided_in_this_method": false}, "notes_on_the_results": {"notes": ["The bands touch, cross or nearly do, so any gap is under 0.05 eV.", "The band edges aren't followed once the gap has closed, so how far the bands overlap or have crossed is unknown.", "The remaining notes are on the crystal's structure and ground state.", "The magnetic order is undecided, since the lowest states are too close to rank with confidence. Only some starts reach its moments, and DFT often gives such a metal moments that the real one lacks, so this one's may not be real."]}, "run_times": {"this_property": ["HSE06 single point with band energies (24 atoms, 24 k-points, bands at 10 k-points, spin-polarised): 2.9 min on 32 vCPUs (Intel Xeon)."]}}